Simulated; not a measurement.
{"formula": "SrUO4", "space_group": "R-3m", "property": "large polarons", "method": {"name": "r²SCAN, by Fröhlich's model and Feynman's solution of it, from the band masses, the Born charges and the vibrations at Γ", "program": "dft", "known_error": "In our tests on six simple semiconductors and halides, the electrons' coupling lay within 20% of the value that follows from measurements in five (listed by Devreese, arXiv:cond-mat/0004497) and was half of it in CuCl (whose measured phonon we took from memory), and holes, edges of d or f bands and compounds of Pb, Bi or Po weren't tested."}, "notes": ["Spin–orbit coupling is left out. Where an edge is made of the levels of U, other than s levels, it can change that carrier's mass severalfold, and the other values change with the mass.", "Masses are in electron masses, at the polar phonons' energy from each band edge, and α is the Fröhlich coupling. The model leaves out short-range forces, which can trap a carrier whatever its α.", "Here k is in the reciprocal vectors of the cell that is given.", "The remaining notes are on the crystal's structure and ground state.", "Where empty 5f levels set the gap, that in r²SCAN can be far narrower than a hybrid functional's, and we haven't tested it against measurement.", "With spin–orbit coupling a gap in r²SCAN is usually too narrow, so it needn't be nearer the real one than the gap without."], "caution": "Some of these results are doubtful; see the notes after them.", "structure": {"cell": {"a": 3.921, "c": 18.556}, "sites": [["Sr", "3a", 0, 0, 0], ["U", "3b", 0, 0, 0.5], ["O", "6c", 0, 0, 0.1402], ["O", "6c", 0, 0, 0.3938]], "relaxed_in": "r²SCAN", "starting_structure": "a calculated one from the Materials Project"}, "values": {"electron_frohlich_coupling": null, "electron_polaron_binding_meV": null, "electron_polaron_mass_m_e": null, "hole_frohlich_coupling": 2.48, "hole_polaron_binding_meV": 168, "hole_polaron_mass_m_e": 3.2, "mean_longitudinal_polar_phonon_meV": 65}, "ground_state": {"method": "r²SCAN", "program": "dft", "energy_above_hull_meV_per_atom": 0, "magnetic_order": "none"}, "notes_on_the_results": {"notes": ["Those differ slightly, which adds to the error of any difference between the runs, and can by itself fail a check.", "ε∞ is 5.63 and ε₀ is 19.3, and 1/ε∞ − 1/ε₀, as a mean over directions, is 0.126. The longitudinal polar modes that screen most lie between 46 and 89 meV.", "Electrons, at the zone-boundary point k = (0.5, 0, 0.5): by our interpolation, one of their bands is flat, or curves the other way, in some direction, so no mass is given, and the model isn't applied.", "Holes, at a point near k = (0.2, 0, 0.93): the conductivity mass is 1.9, and α uses ⟨√m⟩² = 1.8. Summed over the polar modes, α is 2.48, and with a mean phonon of 66 meV the length √(ħ/2mω) is 5.7 Å. The polaron is bound by 168 meV, and its mass is 3.2. With the band's anisotropy, the coupling adds to the polaron's mass, to first order, as α = 2.76 would in a round band. By direction and band, the masses run from about 0.89 to 3.1 or more, so one mass stands for them only roughly. So heavy a carrier, with so short a length, may really be a small polaron, which this model doesn't describe.", "Each band within 0.12 eV of an edge is calculated out to 0.4 Å⁻¹ from it, and interpolated smoothly between the calculated directions. The conductivity mass is from the carriers' mean squared speed in those bands, by Boltzmann's weights. Their kT is set to two fifths of the phonons' energy, so that a parabolic band's current would be carried at that energy.", "For the coupling and the range of masses, a band is taken as a parabola in each direction, which understates α and the polaron's mass where it flattens further out. Where it doesn't reach the phonons' energy, the parabola is fitted where it comes nearest to that, and is rough. In the coupling, a split-off band counts by its Boltzmann factor at 300 K, or is left out if it's over 0.04 eV away and flat in some direction. A polaron's mass is the conductivity mass times the factor that Feynman's whole solution gives for the ellipsoid that best fits its band."]}, "run_times": {"this_property": ["r²SCAN DFPT Γ-point phonons, permittivity and Born charges with their ground state (6 atoms, 196 k-points, 256-point k-mesh for the field's response in a reduced basis, 576-point k-mesh for the sum of the electric susceptibility): 91 s on 16 vCPUs (AMD EPYC).", "r²SCAN single point with band energies, 3 runs (6 atoms, 108 k-points): from 5 s (bands at 1 k-point) to 8 s (bands at 197 k-points) on 4 vCPUs (AMD EPYC), summing to 19 s.", "r²SCAN single point with band energies (6 atoms, 108 k-points, bands at 169 k-points): 8 s on 4 vCPUs (Intel Xeon).", "Together these used 26 vCPU-minutes."]}}